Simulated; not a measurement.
{"formula": "Mn(OH)Br", "space_group": "C2/m", "property": "electric field gradients and quadrupole couplings", "method": {"name": "r²SCAN+U+rVV10 (U = 1.7 eV on Mn)", "program": "dft", "known_error": "In our tests on 74 crystals, none a known magnet or with a U, 83 quadrupole couplings lay typically 10% from the measured ones, but small ones can be far off, and in four salts with nearly degenerate d orbitals Fe's Mössbauer splittings were mostly 1.6 to 3 times too large."}, "notes": ["The gradients are for atoms at rest. Vzz is the tensor's principal value of largest size. A coupling is the size of eQVzz/h, for the isotope's tabulated quadrupole moment Q (Stone, IAEA, INDC(NDS)-0833, 2021).", "The gradients are those of the magnetic state, whose order, uneven filling of the orbitals or slight distortion can give a site a gradient or an asymmetry that the structure's symmetry forbids. Where it makes a site's atoms differ, the largest is given. An NQR line leaves out the hyperfine field of that order, which would split it.", "Our tests had no ²H. Where water or a CH₃, NH₃ or NH₄ group turns, a measured coupling is an average, and can be far smaller.", "The remaining notes are on the crystal's structure and ground state.", "In our tests on oxides of divalent Mn or Ni, the gap in r²SCAN with a U was mostly too narrow, by up to 1.8 eV.", "r²SCAN+U+rVV10 can choose the wrong magnetic order, or give one to a crystal that really has none."], "values": {"sites": {"Mn": {"Vzz_1e21_V_per_m2": 3.78, "asymmetry": 0.48, "isotope": "55Mn", "quadrupole_coupling_size_MHz": 30.2, "highest_NQR_line_MHz": 8.7}, "O": {"Vzz_1e21_V_per_m2": 10.9, "asymmetry": 0.17, "isotope": "17O", "quadrupole_coupling_size_MHz": 6.77, "highest_NQR_line_MHz": 2.02}, "H": {"Vzz_1e21_V_per_m2": 4.21, "asymmetry": 0.01, "isotope": "2H", "quadrupole_coupling_size_MHz": 0.291, "highest_NQR_line_MHz": 0.219}, "Br": {"Vzz_1e21_V_per_m2": -4.4, "asymmetry": 0.44, "Vzz_axis": "along b", "isotope": "79Br", "quadrupole_coupling_size_MHz": 32.8, "highest_NQR_line_MHz": 16.9}}}, "structure": {"cell": {"a": 11.917, "b": 3.613, "c": 6.136, "beta": 110.28}, "sites": [["Mn", "4i", 0.2371, 0, 0.2727], ["O", "4i", 0.3355, 0, 0.643], ["H", "4i", 0.4219, 0, 0.6913], ["Br", "4i", 0.1057, 0, 0.8178]], "relaxed_in": "r²SCAN+U+rVV10 (U = 1.7 eV on Mn)", "starting_structure": "a calculated one, made by putting other elements into a structure from the Materials Project or the Crystallography Open Database and relaxing it with the learned potential PET-OMat"}, "ground_state": {"method": "r²SCAN+U+rVV10", "program": "dft", "energy_above_hull_meV_per_atom": 0, "magnetic_order": "antiferromagnetic"}, "notes_on_the_results": {"notes": ["By Löwdin's projections, Br's p orbital along the axis of Vzz holds 1.89 electrons, and the two across it 1.87 each on average. These counts move charge from anions to cations, so they compare only between sites with like neighbours, and to about 0.03 electron. In our tests an imbalance of under 0.2 electron followed the gradient poorly."]}, "run_times": {"this_property": ["r²SCAN+U+rVV10 single point with electric field gradients (16 atoms, 180 k-points, spin-polarised): 35 s on 16 vCPUs (Intel Xeon).", "r²SCAN+U+rVV10 single point (16 atoms, 180 k-points, spin-polarised): 28 s on 16 vCPUs (Intel Xeon).", "Together these used 17 vCPU-minutes."]}}